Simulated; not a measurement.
{"formula": "LaGaGe", "space_group": "P3m1", "property": "optical response and colour of a metal", "method": {"name": "r²SCAN", "program": "dft", "known_error": "In our tests on 21 metals, its reflectance near 633 nm missed the measured one by 4 percentage points in the median, but by 19 to 28 in copper, TiN and AuAl₂, and in an earlier test by 38 in VN."}, "notes": ["The spectrum is that of independent particles, without local fields or spin–orbit coupling. The free electrons' damping isn't calculated, but taken as 0.1 eV. The transitions between bands are smeared by 0.1 eV, and their lifetimes, which would smooth peaks and dips, are left out.", "A reflectance is a flat surface's at normal incidence, and the colour is that of its mirror reflection in daylight. They and ε are means over polarisations. The film is free-standing and has that mean ε, and the sunlight is AM1.5G. The sphere is far smaller than the wavelength, and a value for a range is a mean over photon energy. The dip is the lowest clear local minimum from 390 to 750 nm, and its place is only rough.", "r²SCAN misplaces the f levels of La, so the transitions from or to them are unreliable.", "The lowest plasmon is taken as the first energy at which ε₁ rises through zero with an ε₂ under 2, or under 5 if that zero is sharp. The strongest peak of energy loss can lie far higher. Over 8 eV ε₁ often grazes zero, so the plasmon can be many eV wide, and another zero could have counted. Its energy hasn't been tested against measurement."], "structure": {"cell": {"a": 4.226, "c": 4.604}, "sites": [["La", "1a", 0, 0, 0], ["Ga", "1b", "1/3", "2/3", 0.4145], ["Ge", "1c", "2/3", "1/3", 0.5633]], "relaxed_in": "r²SCAN", "starting_structure": "a calculated one from the Alexandria database"}, "values": {"unscreened_plasma_energy_of_free_electrons_eV": 2.08, "least_unscreened_plasma_energy_over_polarisations_eV": 1.83, "polarisation_of_plasmon_and_onset": "across c", "lowest_plasmon_eV": 13.16, "interband_onset_eV": null, "reflectance_percent": {"450 nm": 47, "550 nm": 47, "633 nm": 47, "650 nm": 47}, "permittivity_at_633_nm": {"ε1": 7.4, "ε2": 18}, "dip_in_reflectance": {"wavelength_nm": 540, "reflectance_percent": 47}, "interband_ε2": {"0.5 eV": 62, "0.75 eV": 42, "1 eV": 29, "1.25 eV": 25, "1.5 eV": 22, "2 eV": 18, "3 eV": 16, "5 eV": 10}, "colour_CIELAB": {"L*": 74, "a*": 1, "b*": 0, "C*": 1}, "sunlight_absorbed_by_an_opaque_piece_percent": 48, "daylight_through_a_10_nm_film_percent": 24, "width_of_hyperbolic_range_eV": 0.0, "absorption_of_a_small_sphere_in_water_um2_per_um3": {"400 to 700 nm": 12, "700 to 1350 nm": 5.4}, "mean_interband_ε2_from_800_to_2500_nm": 34}, "ground_state": {"method": "r²SCAN", "program": "dft", "energy_above_hull_meV_per_atom": 0, "magnetic_order": "none"}, "notes_on_the_results": {"notes": ["The free electrons' plasma energy is 2.08 eV (2.2 across c and 1.8 along c). The plasmon is given for light polarised across c, where the crystal conducts best. That polarisation's ε₁ first rises through zero at 0.24 eV, but with an ε₂ of 37 that is too damped to count as a plasmon. The lowest zero that is sharp, or has little loss, is the plasmon at 13.16 eV.", "Up to 8 eV, the mean ε₂ of the transitions between bands has local peaks of 60 at 0.6 eV and 8.5 at 5.8 eV. For light polarised across c, the ε₂ of the transitions between bands is already over 1 at 0.3 eV, the lowest energy that is looked at, so no onset is given. A clear window, in which it stays under 1 just above the plasmon, is looked for only where the plasmon lies under 5 eV.", "At 633 nm, depending on the polarisation, it reflects 48% across c and 46% along c, a contrast of 2 points.", "The absorption of a small sphere of it in water has no strong, clear peak between 0.5 and 5 eV, but rises to 50 μm² per μm³ by 5 eV. The sphere's plasmon needs ε₁ near −3.5 and a small ε₂.", "From 3.26 eV to 4.06 eV, ε₁ is negative for one polarisation and positive for another, and that is the widest of several such stretches. But to count as hyperbolic it has to be larger in size than ε₂ in both, and no such range is 0.05 eV wide. Within that stretch it comes nearest at 3.66 eV, where ε is −4.9 + 16i across c and 4.5 + 15i along c."]}, "run_times": {"this_property": ["r²SCAN single point with independent-particle optics (3 atoms, 10×10×10 k-mesh, 33 empty bands): 17 min on 4 vCPUs (AMD EPYC)."]}}